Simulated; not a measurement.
{"formula": "ZrFe6Ge4", "space_group": "R-3m", "property": "surface energy and work function", "of": {"face": "(1 0 -1 1)", "terminations": ["Zr, with Fe at 0.47 Å beneath it as cut", "Fe, with Ge at 0.09 Å beneath it as cut"]}, "method": {"name": "r²SCAN on a slab", "program": "dft", "known_error": "In our r²SCAN tests on four faces of Fe and Ni, work functions were 0.25 to 1.0 eV too low, and Fe's mean surface energy matched measurement; other magnets' are untested."}, "notes": ["The slab was started in the crystal's magnetic order, and no other was tried at the face.", "The surface stress is rough: in our test on one face of a metal, it went from 0.8 to 1.9 N/m with the mesh and the thickness.", "The moments are sizes, for each element's outermost atoms, however deep those lie. Each is within a sphere whose radius is about 0.4 of its atom's shortest bond, so a change in that bond at the face changes the value by that alone.", "The slab's two sides differ, so its energy and stress are their means, and any pair of numbers is in the order of the terminations.", "The slab is bare and stoichiometric. A learned potential (PET-OMat) chose its cut and starting positions, from which r²SCAN relaxed it, with its middle held. A reconstruction may have been missed, and no other thickness was tried.", "The remaining notes are on the crystal's structure and ground state.", "r²SCAN puts the magnetic metals Cr, Fe and Co too low in energy beside many of their compounds, so one that has been made can seem unstable, most of all where that element is among its competing phases.", "r²SCAN can give a metal moments that are too large, or that the real one lacks, and can choose the wrong order."], "values": {"mean_surface_energy_J_per_m2": 1.64, "work_function_eV": [3.39, 4.58], "mean_tensile_surface_stress_averaged_over_directions_N_per_m": 1.9, "outer_atoms_move_out_from_slab_middle_A": [{"Zr": -0.35}, {"Fe": -0.26}], "moment_within_spheres_of_topmost_atoms_μB": [{"Fe": 2.96}, {"Fe": 2.88}], "their_moment_within_spheres_in_the_crystal_μB": [{"Fe": 2.72}, {"Fe": 2.72}]}, "structure": {"cell": {"a": 5.095, "c": 20.052}, "sites": [["Zr", "3a", 0, 0, 0], ["Fe", "18h", 0.1632, 0.8368, 0.4366], ["Ge", "6c", 0, 0, 0.131], ["Ge", "6c", 0, 0, 0.3329]], "relaxed_in": "r²SCAN", "starting_structure": "a calculated one from the Materials Cloud three-dimensional crystals database, as copied in the data set Massive Atomic Diversity", "slab": {"atoms": 66, "thickness_A": 12.9, "surface_cell": {"a": 5.09, "b": 13.69, "gamma": 90.0}}}, "ground_state": {"method": "r²SCAN", "program": "dft", "energy_above_hull_meV_per_atom": 4, "magnetic_order": "antiferromagnetic"}, "notes_on_the_results": {"notes": ["The cut breaks 22.9 Fe–Ge (2.49 to 2.61 Å), 17.2 Zr–Fe (3.28 Å), 11.5 Fe–Fe (2.60 Å) and 11.5 Zr–Ge (2.63 to 2.94 Å) bonds per nm², for the two new faces together.", "Another cut of this face gives 1.61 J/m²."]}, "run_times": {"this_property": ["The learned potential PET-OMat, first guess at the structure, which DFT may not use (22 atoms): 9 s on 4 vCPUs (AMD EPYC).", "The learned potential PET-OMat, screening and relaxations of candidate slabs, 3 runs (at most 96 atoms): from 51 s (1 face) to 2.1 min (7 faces) on 16 vCPUs (AMD EPYC), summing to 3.9 min.", "r²SCAN relaxation in a fixed cell, 4 runs (spin-polarised, cell with vacuum): from 25 s (22 atoms, 64 k-points, 4 steps) to 5.7 min (66 atoms, 24 k-points, 6 steps) on 16 vCPUs (AMD EPYC), summing to 13 min.", "r²SCAN single point, 7 runs (spin-polarised): from 29 s (22 atoms, 121 k-points, cell with vacuum) to 3.6 min (66 atoms, 44 k-points, cell with vacuum) on 16 vCPUs (AMD EPYC), summing to 19 min.", "Together these used 9.6 vCPU-hours.", "These runs were for 4 cuts of its faces together."]}}